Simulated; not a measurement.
{"film": "amorphous In–Ga–Zn oxide (In:Ga:Zn = 3:2:1)", "defect": "an oxygen vacancy", "method": "Plane-wave PAW DFT in VASP 6.6.1, with the potentials In_d, Ga_d_GW, Zn, O and H, at 450 eV, in a periodic amorphous cell of about 72 metal atoms, made self-consistent at the one k-point (¼, ¼, ¼). Each run begins with a rough one in PBEsol, which in a charged cell gives a BRMIX warning, as it starts from neutral atoms. Every run is a single point at a structure that r²SCAN relaxed in our DFT code, in a cell that a learned potential had quenched. A defect's structure is a minimum from a search about one site. It needn't be the lowest there, nor its charge the stable one. The cell has one defect for about 100 O, and a uniform background cancels any charge. Its O are matched to the perfect film's by the least movement, which also names any vacant site, and a distance from the defect is from the nearest of that site and its H. r²SCAN and LAK are meta-GGAs, and HSE06 is a screened hybrid. A quadrupole coupling, as NMR sees it, is C_Q = eQV_zz/h, where V_zz is the largest principal value in size of the electric field gradient at the nucleus, with the atoms at rest and no spin. η is that tensor's asymmetry, from 0 to 1, and near 1 the sign of C_Q means little. Q is 2.85783 for ²H, −25.58 for ¹⁷O, 772 for ¹¹⁵In, 107 for ⁷¹Ga and 122 for ⁶⁷Zn, in mb (Pyykkö, Mol. Phys. 116, 1328, 2018), the last good to 8%. The cores are frozen, so their polarisation is left out. The atoms described are any H, any hydroxyl's O, the nearest metal to any H on metal and, where electrons are trapped, the nearby metal or pair of metals whose spheres gain most s electrons in r²SCAN. Beside an H, those must also match the metals that hold the electrons in our DFT code. If that leaves no O or no metal, the most changed one is added, which is that within 4 Å whose 1s level the defect moves most, up or down. In, Ga and Zn count as bonded to O within 2.65, 2.35 and 2.5 Å, and to H within 2.45, 2.2 and 2.25, and H to O within 1.3.", "film's_making": "The film is modelled by 8 cubic, periodic and stoichiometric cells of 174 atoms, with no surface and no hydrogen of their own. A learned potential cooled each from a melt, at 10 K/ps from 1,900 to 700 K, at no pressure. r²SCAN relaxed the cells to zero pressure, though a cube keeps a shear stress of about 1 GPa, and aged them: it put a vacancy (neutral, and +2) or a proton at each O, or a hydride beside each metal atom, relaxed, undid that and relaxed again, and kept any form that was over 0.04 eV lower with no O–O or metal–metal bond. A wider search can still find lower ones. A sputtered or ALD film isn't made so, and its structure may differ.", "known_errors": "Against PySCF's r²SCAN with all electrons in 11 small molecules, the gradients at In, Ga and Zn were on average 10 to 12% too small with the usual potentials, and 2 to 4% with semicore ones, which free the next s and p shells. With either they were about 4% too small at O, and 3% too large at H. In four cells of amorphous InGaZnO₄, semicore potentials raised In's by 10%, Ga's by 9% and Zn's by 4%. No value here is corrected for that. In five defects' cells with the usual potentials, a cutoff of 600 eV or four k-points moved an element's in r²SCAN by under 1% on average. No larger cell was tried, and no second code has repeated a film.", "lab_check": "Against seven measured couplings of Zn, Ga and O in crystalline oxides and hydroxides, r²SCAN's median miss was 20%, which misses our bar of 15%, LAK's 20% and HSE06's 18%. r²SCAN's were 20 to 26% too small at three Ga, 43% at the one Zn, and up to 17% too large at three O. With semicore potentials, which we tried afterwards, its median miss was 18%. We found none at In or H, or in a film.", "series": "Quadrupole couplings: oxygen vacancies in amorphous In–Ga–Zn oxide (In:Ga:Zn = 3:2:1)", "cell": {"name": "cell 4, site 78", "atoms_with_no_defect": "In36 Ga24 Zn12 O102", "side_Å": 13.03, "film's_density_g/cm³": 6.15}, "charge": "0", "metals_about_the_vacant_site_in_the_perfect_film": "InGa2Zn", "atoms_within_4_Å_of_the_defect_or_described_below,_by_their_numbers_in_this_cell,_xyz_in_Å": "the vacant site: 0.00 0.00 0.00; In 27: 0.52 -0.39 -1.43; Ga 53: 1.30 0.48 0.88; O 83: 0.22 2.14 0.93; Ga 51: -0.81 2.44 -0.65; O 148: 0.56 1.75 -1.96; O 97: -1.37 -1.23 -1.98; O 125: -2.30 1.37 -0.50; O 72: 0.92 -0.03 2.64; O 134: 0.93 -2.62 -1.16; O 157: 2.57 -1.37 0.90; Zn 62: -0.48 -1.36 2.69; Ga 55: 1.44 -2.81 0.63; O 86: 2.95 1.39 0.44; Zn 64: -2.73 0.09 -1.87; O 76: 2.62 -0.44 -2.07; O 112: 0.10 -2.96 1.86; Ga 44: -0.79 -2.96 -1.79; O 77: -2.27 -0.79 2.66; Zn 66: -0.75 2.52 2.60; In 30: 2.73 2.19 -1.57", "about_this_form": ["This form is a minimum in r²SCAN, but not in HSE06. Relaxing it in HSE06 in our DFT code led to another structure, with a move of 0.6 Å. All values here, HSE06's included, are at r²SCAN's structure.", "In r²SCAN this form's highest filled level lies 0.3 to 0.7 eV under the conduction edge. "], "nuclei": [{"nucleus": "¹⁷O of atom 83", "is": "the most changed O within 4 Å", "neighbours_(and_how_many_O_each_metal_has)": "Ga at 1.91 Å (5 O), Zn at 1.97 Å (4 O), Ga at 1.98 Å (4 O), In at 2.23 Å (6 O)", "from_the_defect_Å": 2.34, "in_the_perfect_film": "Ga at 1.85 Å (5 O), Ga at 2.04 Å (5 O), Zn at 2.05 Å (5 O), In at 2.15 Å (6 O)", "moved_from_there_Å": 0.38, "in_the_perfect_film_in_r²SCAN": {"C_Q_MHz": -3.14, "η": 0.47}, "C_Q_MHz": {"r²SCAN": -2.14, "LAK": -2.15, "HSE06": -2.24}, "η": {"r²SCAN": 0.9, "LAK": 0.8, "HSE06": 0.83}}, {"nucleus": "¹¹⁵In of atom 27", "is": "a metal with a share of the trapped electrons", "neighbours": "O at 2.14, 2.19, 2.20 and 2.29 Å; nearest metal Ga at 2.58 Å", "from_the_defect_Å": 1.57, "in_the_perfect_film": "O at 2.12, 2.12, 2.14, 2.17, 2.22 and 2.23 Å; nearest metal Ga at 2.86 Å", "moved_from_there_Å": 0.56, "s_electrons_gained_in_r²SCAN": 0.14, "in_the_perfect_film_in_r²SCAN": {"C_Q_MHz": 153, "η": 0.3}, "C_Q_MHz": {"r²SCAN": -157, "LAK": -164, "HSE06": -173}, "η": {"r²SCAN": 0.51, "LAK": 0.57, "HSE06": 0.55}}, {"nucleus": "⁷¹Ga of atom 53", "is": "a metal with a share of the trapped electrons", "neighbours": "O at 1.87, 1.93, 1.98 and 2.24 Å; nearest metal In at 2.58 Å", "from_the_defect_Å": 1.64, "in_the_perfect_film": "O at 1.86, 1.87, 1.88, 2.04 and 2.05 Å; nearest metal Zn at 2.81 Å", "moved_from_there_Å": 0.32, "s_electrons_gained_in_r²SCAN": 0.1, "in_the_perfect_film_in_r²SCAN": {"C_Q_MHz": -20.4, "η": 0.17}, "C_Q_MHz": {"r²SCAN": 13.3, "LAK": -14.9, "HSE06": 14.4}, "η": {"r²SCAN": 0.96, "LAK": 0.98, "HSE06": 0.98}}], "other_atoms_within_4_Å": {"columns": "the atom (and its neighbours), its distance from the defect in Å, C_Q in MHz in the perfect film in r²SCAN, the same here in r²SCAN, LAK and HSE06, and η here in r²SCAN", "rows": ["Ga 51 (5 O) 2.65 23.7 27.5 27.8 28.2 0.28", "O 148 (In3Ga) 2.69 -2.31 1.49 1.54 1.59 0.86", "O 97 (InGaZn) 2.71 5.57 5.76 5.39 5.96 0.24", "O 125 (InGaZn) 2.72 5.93 5.71 5.34 5.94 0.57", "O 72 (InGaZn, was InGaZn2) 2.80 2.59 4.99 4.68 5.14 0.18", "O 134 (InGa2) 3.01 -4.05 -3.53 -3.42 -3.67 0.84", "O 157 (In2Ga2) 3.05 2.63 2.80 2.70 3.04 0.61", "Zn 62 (4 O) 3.06 30.9 38.3 39.1 39.0 0.44", "Ga 55 (4 O) 3.22 9.9 8.0 8.0 8.4 0.18", "O 86 (In2GaZn) 3.29 3.68 3.82 3.70 3.84 0.17", "Zn 64 (4 O) 3.31 26.4 25.9 26.4 26.3 0.51", "O 76 (In2Ga) 3.37 4.31 3.95 3.70 4.16 0.58", "O 112 (InGaZn) 3.50 4.70 -4.30 -4.06 4.52 0.99", "Ga 44 (4 O) 3.55 11.3 8.4 8.3 8.5 0.59", "O 77 (In2Zn) 3.59 6.03 4.96 4.62 5.16 0.39", "Zn 66 (4 O, was 5 O) 3.69 -11.2 23.4 23.9 23.6 0.50", "In 30 (5 O) 3.83 -262 -226 -223 -237 0.53"]}, "run_times": ["r²SCAN ground state, with core levels and field gradients, in VASP, 2 runs (173 to 174 atoms): 548 to 564 s each on 16 vCPUs (AMD EPYC).", "LAK ground state, with core levels and field gradients, in VASP (173 atoms): 978 s on 16 vCPUs (AMD EPYC).", "HSE06 ground state, with core levels and field gradients, in VASP (173 atoms): 3,887 s on 16 vCPUs (AMD EPYC)."]}